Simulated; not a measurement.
{"reaction": "BCl2(hfac) → BCl2 + hfac", "what": "Loss of hfac from dichloro(hexafluoroacetylacetonato)borane as a radical, in the gas", "ligands": {"hfac": "hexafluoroacetylacetonato"}, "about": "Each species is calculated as one uncharged molecule in vacuum, in its lowest form found, whatever its form in a real solid, liquid or vapour. Molecules are chosen to fill series, and some have never been made.", "series": ["Loss of hfac from MCl2(hfac) as a radical, in the gas", "Loss of X from BCl2X as a radical, in the gas"], "method": {"program": "The DFT code, in Gaussian basis sets, with all electrons and scalar relativity (X2C).", "structures": "Shapes, conformers and spins were searched with the learned potential OrbMol-v2. The lowest few of each spin were then relaxed in PBE0-D3(BJ), which also gave the harmonic vibrations. That used x2c-TZVPPall on C and H, and the energies' basis on other atoms.", "energies": "Single points on those structures, each with a search for lower electronic states, in x2c-TZVPPall (quadruple zeta from K on) with added diffuse functions, and with no counterpoise correction. Open shells are unrestricted, and so is a singlet where that lowers it. Each species has the spin that is lowest in ωB97M-V, which is the main method. ωB97M(2) is a double hybrid.", "CCSD(T)": "On restricted Hartree–Fock orbitals, in x2c-TZVPPall, plus MP2's change on going to x2c-QZVPPall with added diffuse functions. Hf to Hg instead have cc-pwCVTZ-PP and cc-pwCVQZ-PP, with core potentials. The valence is correlated, with any shells just under it, and the rest is frozen. It isn't extrapolated to a complete basis.", "thermal_terms": "An ideal gas at 1 bar, of rigid rotors with PBE0-D3(BJ)'s unscaled harmonic vibrations. The entropy of modes under about 100 cm⁻¹ is damped by Grimme's formula. Only one conformer counts, so entropies and free energies of floppy molecules are rough. All the methods share these terms, and the spin–orbit shift.", "charges_and_bond_orders": "Intrinsic charges and spin populations come from the DFT code's own form of intrinsic atomic orbitals, and bond orders are Wiberg–Mayer indices in similar orbitals.", "spin_orbit_coupling": "Only degenerate radicals' first-order lowering is counted, from their PBE0 orbitals, or for a free atom from the DFT code's built-in PBE atom."}, "check_against_measurements": "This reaction counts as unchecked, as the check had too few cases like it. On 36 measured main-group bond enthalpies (nearly all to H, halogens or alkyls, and none of them to Ga or In), ωB97M-V is off by a mean of 10 kJ/mol (3.1%), and passes the marks that were set beforehand.", "check_of_the_search": "Of 139 random reactions that were searched again, with 2.5 times the effort and other random starts, 0 of 263 species and 2 of 32 saddles came out over 4 kJ/mol lower. The largest fall in a barrier was 41 kJ/mol (13%). The reaction enthalpies moved by a mean of 0.1 kJ/mol (0.04%). That leaves out 1 whose repeat hadn't ended.", "products_less_reactants": {"enthalpy_at_298_K_kJ_per_mol": {"ωB97M-V": 541.4, "PBE0-D3(BJ)": 526.3, "r²SCAN-D4": 513.0, "ωB97M(2)": 540.9, "CCSD(T)": 530.5}, "agreement": "The 5 values agree on its sign. They span 28 kJ/mol, or 5% of ωB97M-V's.", "its_parts_kJ_per_mol": {"ωB97M-V electronic energy": 556.4, "spin–orbit shift": 0.0, "PBE0-D3(BJ) zero-point energy": -19.4, "heating to 298 K": 4.3}, "PBE0-D3(BJ)_entropy_at_298_K_J_per_mol_K": 220, "ωB97M-V_Gibbs_energy_at_1_bar_kJ_per_mol": {"298 K": 476, "500 K": 430, "700 K": 385}, "D3(BJ)_dispersion's_part_of_PBE0's_value_kJ_per_mol": 13.1}, "the_broken_bond_in_PBE0-D3(BJ)": {"ligand": "hfac", "binds": "by 2 of its 2 possible donor atoms", "distances_Å": {"B–O": [1.516, 1.516]}, "sum_of_those_bonds'_orders": 1.42, "ligand's_intrinsic_charge_e": -0.01, "ligand's_Bader_charge_e": -0.81, "electronic_energy_to_part_the_unrelaxed_fragments_kJ_per_mol": 601, "their_relaxation_afterwards_kJ_per_mol": {"the rest": -18, "the ligand": -42}}, "ceilings_on_the_rate": {"method": "A rough ceiling, as no path was searched: the equilibrium constant, times the rate at which the two products would rejoin if every collision of hard spheres 5 Å across did so, and at most kT/h. A barrier to rejoining, a change of spin or the need to line up makes the real rate lower, perhaps by powers of ten. It's the forward rate alone, in the high-pressure limit, so a small molecule at a reactor's pressure can be far slower, and a surface far faster. The rates aren't checked against measurements, and an error of 10 kJ/mol changes one 8-fold at 300 °C. The methods share their entropies, whose error can be tenfold too, and isn't in the spread.", "200 °C": {"log10_of_the_rate_per_s": {"ωB97M-V": -38.5, "PBE0-D3(BJ)": -36.8, "r²SCAN-D4": -35.3, "ωB97M(2)": -38.4, "CCSD(T)": -37.3}, "spread_across_methods_in_powers_of_ten": 3.1, "in_ωB97M-V": {"set_by": "the products' parting", "ΔH_kJ_per_mol": 541, "log10_of_the_prefactor_of_exp(−ΔH/RT)_per_s": 21.3}}, "300 °C": {"log10_of_the_rate_per_s": {"ωB97M-V": -28.0, "PBE0-D3(BJ)": -26.7, "r²SCAN-D4": -25.4, "ωB97M(2)": -28.0, "CCSD(T)": -27.0}, "spread_across_methods_in_powers_of_ten": 2.6, "in_ωB97M-V": {"set_by": "the products' parting", "ΔH_kJ_per_mol": 540, "log10_of_the_prefactor_of_exp(−ΔH/RT)_per_s": 21.2}}, "400 °C": {"log10_of_the_rate_per_s": {"ωB97M-V": -20.7, "PBE0-D3(BJ)": -19.5, "r²SCAN-D4": -18.5, "ωB97M(2)": -20.7, "CCSD(T)": -19.9}, "spread_across_methods_in_powers_of_ten": 2.2, "in_ωB97M-V": {"set_by": "the products' parting", "ΔH_kJ_per_mol": 540, "log10_of_the_prefactor_of_exp(−ΔH/RT)_per_s": 21.2}}}, "species": [{"species": "BCl2(hfac)", "name": "dichloro(hexafluoroacetylacetonato)borane", "formula": "C5HBCl2F6O2", "spin": "singlet", "starts_relaxed": {"by the learned potential": 24, "by DFT, until clearly higher": 3}, "in_PBE0-D3(BJ)": {"bonds_to_the_centre": [{"ligand": "Cl", "count": 1, "distances_Å": {"B–Cl": 1.794}, "bond_order": 1.04, "relaxed_force_constant_N_per_m": 275, "ligand's_intrinsic_charge_e": -0.16}, {"ligand": "Cl", "count": 1, "distances_Å": {"B–Cl": 1.81}, "bond_order": 1.01, "relaxed_force_constant_N_per_m": 253, "ligand's_intrinsic_charge_e": -0.18}, {"ligand": "hfac", "count": 1, "binds": "by 2 of its 2 possible donor atoms", "distances_Å": {"B–O": [1.516, 1.516]}, "sum_of_those_bonds'_orders": 1.42, "ligand's_intrinsic_charge_e": -0.01}], "angles_degrees": {"Cl–B–Cl": [116], "Cl–B–O": [108, 109], "O–B–O": [108]}, "centre's_charge_e": {"intrinsic": 0.35, "Bader": 2.21}, "dipole_moment_D": 4.44, "highest_filled_level_eV": -8.51, "orbital_gap_eV": 4.37, "zero_point_energy_kJ_per_mol": 198.3, "entropy_at_298_K_J_per_mol_K": 512, "strongest_harmonic_infrared_bands_[cm⁻¹,km/mol]": [[894, 333], [1226, 507], [1254, 576], [1274, 616], [1683, 290]], "atoms_Å": "B 0.000 0.000 0.000; Cl 1.021 1.249 0.786; Cl -1.757 0.010 0.434; F -0.988 0.126 -4.033; C 0.175 -0.449 -3.764; F 0.302 -1.531 -4.528; F 1.154 0.397 -4.062; C 0.244 -0.820 -2.281; O 0.101 0.168 -1.503; C 0.482 -2.117 -1.867; C 0.674 -2.286 -0.509; C 1.108 -3.628 0.081; F 2.297 -3.503 0.657; F 1.191 -4.557 -0.868; F 0.230 -4.029 0.990; O 0.551 -1.367 0.354; H 0.600 -2.927 -2.566"}}, {"species": "BCl2", "name": "boron dichloride", "formula": "BCl2", "spin": "doublet", "⟨S²⟩_in_ωB97M-V": 0.752, "starts_relaxed": {"by the learned potential": 8, "by DFT, until clearly higher": 3}, "in_PBE0-D3(BJ)": {"bonds_to_the_centre": [{"ligand": "Cl", "count": 2, "distances_Å": {"B–Cl": 1.719}, "bond_order": 1.35, "relaxed_force_constant_N_per_m": 373, "ligand's_intrinsic_charge_e": -0.01}], "angles_degrees": {"Cl–B–Cl": [125]}, "centre's_charge_e": {"intrinsic": 0.02, "Bader": 1.42}, "centre's_intrinsic_spin_population": 0.88, "dipole_moment_D": 0.28, "highest_filled_level_eV": -6.45, "orbital_gap_eV": 4.4, "zero_point_energy_kJ_per_mol": 11.9, "entropy_at_298_K_J_per_mol_K": 270, "strongest_harmonic_infrared_bands_[cm⁻¹,km/mol]": [[282, 1], [703, 19], [1008, 388]], "atoms_Å": "B 0.000 0.000 0.000; Cl -1.614 -0.338 0.486; Cl 0.955 -0.980 -1.041"}}, {"species": "hfac", "name": "the neutral radical of the hexafluoroacetylacetonato ligand", "formula": "C5HF6O2", "smiles": "[O]C(=CC(=O)C(F)(F)F)C(F)(F)F", "spin": "doublet", "⟨S²⟩_in_ωB97M-V": 0.775}], "run_times": ["search over shapes, conformers and spins, with the learned potential OrbMol-v2, 3 runs (3 to 17 atoms): 9 to 75 s each on 4 vCPUs (AMD EPYC, Intel Xeon).", "PBE0-D3(BJ) relaxations and vibrations, in the DFT code, 2 runs (14 to 17 atoms): 222 to 728 s each on 8 vCPUs (AMD EPYC).", "single points in four functionals, with PBE0's charges and bond orders, in the DFT code, 2 runs (14 to 17 atoms): 73 to 245 s each on 8 vCPUs (AMD EPYC).", "PBE0-D3(BJ) relaxations and vibrations, in the DFT code (3 atoms): 58 s on 4 vCPUs (Intel Xeon).", "single points in four functionals, with PBE0's charges and bond orders, in the DFT code (3 atoms): 13 s on 4 vCPUs (AMD EPYC).", "CCSD(T) in a triple-zeta basis, and MP2 in a quadruple-zeta one, in the DFT code (17 atoms): 41 s on one H200.", "CCSD(T) in a triple-zeta basis, and MP2 in a quadruple-zeta one, in the DFT code (3 atoms): 8 s on 4 vCPUs (AMD EPYC).", "CCSD(T) in a triple-zeta basis, and MP2 in a quadruple-zeta one, in the DFT code (14 atoms): 47 s on one H100.", "PBE0-D3(BJ) single points of the two unrelaxed fragments, in the DFT code (14 atoms): 24 s on 8 vCPUs (AMD EPYC)."]}